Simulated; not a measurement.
{"formula": "CsTl2CuCl5", "space_group": "I422", "property": "magnetic ordering temperature, exchange couplings and magnons", "method": {"name": "r²SCAN+U+rVV10 (U = 3 eV on Cu) fit to collinear orders' energies, with a classical Monte Carlo", "program": "The DFT code and UppASD 6.0.2", "known_error": "Our tests had too few crystals with such spins to give its error."}, "notes": ["These values belong to the calculated collinear order, which may well not be the real one, and another order would have others.", "The couplings are from the energies of collinear orders, with the relaxed crystal held. 17 runs were made, in cells of up to 72 atoms. The k-meshes have 12 to 27 points.", "Without a U, this fit gave KCuF₃ five times its measured temperature, so with spins on Cu its temperatures may be far too high.", "The model leaves out anisotropy, which can hold a collinear order against a small gain.", "The Curie–Weiss temperature is much rougher than an ordering temperature, and can have the wrong sign where couplings compete.", "A coupling's neighbours are the number of such pairs that an atom of its first site has, on average.", "With the same couplings, quantum spins S would have mean-field and Curie–Weiss temperatures (S + 1)/S times as large as these classical ones.", "With a U the couplings and magnons may still be too strong. Classical spins order too low, which can hide that in the temperature.", "The values leave out spin–orbit coupling.", "The remaining notes are on the crystal's structure and ground state.", "In our tests on five chlorides and bromides, the gap in r²SCAN with a U was up to 1.5 eV too narrow.", "r²SCAN+U+rVV10 can choose the wrong magnetic order, or give one to a crystal that really has none.", "Where Cu is beyond divalent, the gap and the moments can be false: r²SCAN with a U gave both to LaCuO₃, whose films are paramagnetic metals (Wang et al., arXiv:2504.07369, 2025).", "With a U, an order of the d orbitals can distort a crystal far more than it really does."], "caution": "Some of these results are doubtful; see the notes after them.", "values": {"neel_temperature_K": null, "mean_field_temperature_K": null, "curie_weiss_temperature_K": -23, "model_keeps_the_order": false, "magnon_bandwidth_meV": null, "mean_spins_with_what_they_induce_μB": {"Cu": 1.0}, "chief_couplings": [{"pair": "Cu–Cu", "distance_Å": 5.99, "neighbours": 2, "spins": "parallel", "J_meV": -0.14}, {"pair": "Cu–Cu", "distance_Å": 5.99, "neighbours": 2, "spins": "opposed", "J_meV": -0.11}, {"pair": "Cu–Cu", "distance_Å": 7.17, "neighbours": 1, "spins": "opposed", "J_meV": -2.19}, {"pair": "Cu–Cu", "distance_Å": 7.17, "neighbours": 1, "spins": "opposed", "J_meV": -2.17}, {"pair": "Cu–Cu", "distance_Å": 8.47, "neighbours": 2, "spins": "opposed", "J_meV": -0.25}, {"pair": "Cu–Cu", "distance_Å": 9.34, "neighbours": 4, "spins": "parallel", "J_meV": -0.06}, {"pair": "Cu–Cu", "distance_Å": 9.34, "neighbours": 4, "spins": "opposed", "J_meV": -0.05}]}, "structure": {"cell": {"a": 8.47, "c": 14.339}, "sites": [["Cs", "2a", 0, 0, 0], ["Cs", "2b", 0, 0, 0.5], ["Tl", "8j", 0.166, 0.666, 0.25], ["Cu", "4c", 0, 0.5, 0], ["Cl", "4e", 0, 0, 0.2576], ["Cl", "16k", 0.1299, 0.3463, 0.1022]], "relaxed_in": "r²SCAN+U+rVV10 (U = 3 eV on Cu)", "starting_structure": "a calculated one from the Alexandria database"}, "ground_state": {"method": "r²SCAN+U+rVV10", "program": "dft", "energy_above_hull_meV_per_atom": 24, "magnetic_order": "antiferromagnetic"}, "notes_on_the_results": {"notes": ["They are fitted to E = −Σ J e·e over pairs of unit vectors, so a positive J favours parallel spins. There are 8 couplings, out to 9.3 Å, which take in those of longer bonds. Of the couplings, 1 is too small to tell from none, and taken as none. The fit misses the energies by 0.04 meV per spin, where those energies span 5.4 meV per spin. With only 7 of the couplings it misses by 0.09, so the others may be standing in for something else, and the results are rough. One of the orders lies 0.12 meV per spin below the calculated order.", "All of one atom's couplings add up to: Cu +4.76 meV. In such a sum each counts as positive where it favours this order. In the model, parallel spins lie 5.3 meV per spin above this order, with the structure held.", "Cooled in UppASD, the model ends in another collinear order, 0.10 meV per spin below this order. That gain is 3.9% of the cooled state's energy. In that state the Cu–Cu pairs at 5.99 Å that are parallel in this order have a mean cosine of −1.00, and the Cu–Cu pairs at 9.34 Å that are parallel in this order have a mean cosine of −1.00.", "In a classical Monte Carlo (UppASD) the cooled state orders at 8.7 K, against 19 K in mean field. Since that state isn't the collinear order that was calculated, neither of its temperatures is given as a value.", "The remaining notes are on the crystal's structure and ground state.", "The crystal's relaxation began in space group I4/mcm with 18 atoms in the primitive cell, and didn't keep that symmetry.", "The ground state's band edges weren't searched for again with spin–orbit coupling, so its gap with that may be too wide."]}, "run_times": {"this_property": ["r²SCAN+U+rVV10 single point, 17 runs (spin-polarised): from 39 s (36 atoms, 3×3×3 k-mesh) to 5.7 min (72 atoms, 18 k-points) on 16 vCPUs (Intel Xeon), summing to 35 min.", "UppASD, classical Heisenberg Monte Carlo temperature scan with the model's ground state (4 spins and 32 couplings per cell, supercells of some thousands of spins): 25 s on 16 vCPUs (AMD EPYC).", "Together these used 9.4 vCPU-hours."]}}